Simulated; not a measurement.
{"formula": "SrLaCu2Si2", "space_group": "P-3m1", "property": "relaxed structure and formation energy", "method": {"name": "r²SCAN", "program": "dft", "known_error": "On alloys and other crystals with few anions or none in our tests, it missed measured formation enthalpies by 0.05 eV per atom and volumes by 1.5% on average. Its competing phases and elements may have used any of our builds. Put on one zero, their energies agreed within 0.13 meV per atom in nine of ten, but about one magnetic run in fifty ended in another state."}, "notes": ["A learned potential took the relaxation's first steps, and DFT finished it. No distortion of lower symmetry was looked for, except any that an order of spins or orbitals brings, so the crystal may be unstable against one.", "The hull is built from a list of measured and predicted phases of these elements, in the same method. Most of those were relaxed by a learned potential and then loosely by DFT, which in a few left the potential's cell as it was.", "In our tests the cohesive energies of 22 transition metals missed by 0.4 eV per atom on average, and a compound carries its elements' errors in proportion.", "The states at the Fermi level are averaged over about 0.1 eV.", "Our list of phases has no other structure of this formula, so none was compared."], "values": {"formation_energy_eV_per_atom": -0.539, "energy_above_hull_meV_per_atom": 9, "cohesive_energy_eV_per_atom": 4.35, "band_gap_eV": 0.0, "states_at_fermi_level_per_eV_per_atom": 0.3, "unenhanced_sommerfeld_coefficient_mJ_per_K2_per_mol_of_atoms": 0.7, "density_g_per_cm3": 5.13, "volume_Å3_per_atom": 22.11, "magnetic_order": "none", "dimensions_of_bonding": 3, "is_polar": false, "nearest_neighbours_Å": {"Cu–Si": 2.4, "La–Si": 3.2, "Sr–Cu": 3.31}, "neighbours": {"Sr": "6 Cu at 3.31 Å and 6 Si at 3.33 Å", "La": "6 Si at 3.20 Å and 6 Cu at 3.22 Å", "Cu": "3 Si at 2.40 Å, 3 La at 3.22 Å and 3 Sr at 3.31 Å", "Si": "3 Cu at 2.40 Å, 3 La at 3.20 Å and 3 Sr at 3.33 Å"}, "lowest_mixture_of_other_formulas": [{"formula": "La3Cu4Si4", "space_group": "Immm", "share_of_atoms": 0.611, "formation_energy_eV_per_atom": -0.652, "structure_is_from": "Alexandria"}, {"formula": "Sr2Cu3Si2", "space_group": "R-3m", "share_of_atoms": 0.216, "formation_energy_eV_per_atom": -0.369, "structure_is_from": "our own calculations"}, {"formula": "Sr2Si", "space_group": "Pnma", "share_of_atoms": 0.148, "formation_energy_eV_per_atom": -0.463, "structure_is_from": "the Materials Project"}, {"formula": "SrCu3", "space_group": "R-3m", "share_of_atoms": 0.025, "formation_energy_eV_per_atom": -0.062, "structure_is_from": "OQMD"}], "energy_above_that_mixture_meV_per_atom": 9}, "structure": {"cell": {"a": 4.162, "c": 8.847}, "sites": [["Sr", "1a", 0, 0, 0], ["La", "1b", 0, 0, 0.5], ["Cu", "2d", "1/3", "2/3", 0.2575], ["Si", "2d", "1/3", "2/3", 0.7394]], "relaxed_in": "r²SCAN", "before_relaxation": {"source": "a calculated one from the Alexandria database", "space_group": "P-3m1", "cell": {"a": 4.189, "c": 8.784}, "sites": [["Sr", "1a", 0, 0, 0], ["La", "1b", 0, 0, 0.5], ["Cu", "2d", "1/3", "2/3", 0.2581], ["Si", "2d", "1/3", "2/3", 0.737]]}}, "notes_on_the_results": {"notes": ["The formation energy is relative to fcc Sr (ferromagnetic in r²SCAN, unlike the real metal; the moments lower that metal by about 8 meV per Sr atom), double hcp La, fcc Cu and diamond Si.", "The relaxed crystal is itself among the listed phases, one from Alexandria.", "No lower state came from starting with parallel spins."]}, "run_times": {"relaxation_and_ground_state": ["The learned potential PET-MAD, first guess at the structure, which DFT may not use (6 atoms): 13 s on 4 vCPUs (AMD EPYC).", "r²SCAN single point, 5 runs (6 atoms): from 6 s (72 k-points, spin-polarised) to 13 s (882 k-points) on 4 vCPUs (AMD EPYC), summing to 42 s.", "r²SCAN relaxation (6 atoms, 375 k-points, 6 steps): 15 s on 4 vCPUs (AMD EPYC).", "r²SCAN single point with band energies (6 atoms, 450 k-points, bands at 212 k-points): 21 s on 4 vCPUs (AMD EPYC).", "Together these used 6.1 vCPU-minutes."]}}